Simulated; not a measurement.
{"formula": "RbCa2Br5", "space_group": "Immm", "property": "spin–orbit splittings at the band edges", "method": {"name": "r²SCAN with spin–orbit coupling", "program": "dft", "known_error": "In our tests on 11 semiconductors with no atom heavier than tellurium, r²SCAN's split-off energies were typically 5% under the measured ones (in Carrier and Wei, arXiv:cond-mat/0403409), while its gaps are usually too narrow, and its spin splittings have had only one test against measurement (Sakano et al., arXiv:1205.3005)."}, "notes": ["The bands, and so the gap, were made self-consistent with spin–orbit coupling, with no atom moved.", "The crystal has an inversion, which with time reversal keeps every level twofold, so no band's spins are split.", "Coordinates of k are in the reciprocal axes of the conventional cell.", "The remaining notes are on the crystal's structure and ground state.", "The gap of a halide in r²SCAN+rVV10 is typically 25 to 35% too narrow, by our tests."], "structure": {"cell": {"a": 4.389, "b": 7.396, "c": 15.373}, "sites": [["Rb", "2a", 0, 0, 0], ["Ca", "4j", 0.5, 0, 0.3149], ["Br", "2d", 0.5, 0, 0.5], ["Br", "8l", 0, 0.2623, 0.3453]], "relaxed_in": "r²SCAN+rVV10", "starting_structure": "a calculated one from the Alexandria database"}, "values": {"r²SCAN_gap_without_the_coupling_eV": 4.51, "r²SCAN_gap_with_the_coupling_eV": 4.42, "valence_top_at": "Γ", "conduction_bottom_at": "near k = (0, 0, 0.99)", "valence_spin_splitting_meV": 0, "valence_spin_splitting_coefficient_α_eV_Å": 0, "conduction_spin_splitting_meV": 0, "conduction_spin_splitting_coefficient_α_eV_Å": 0}, "ground_state": {"method": "r²SCAN+rVV10", "program": "dft", "energy_above_hull_meV_per_atom": 32, "magnetic_order": "none"}, "notes_on_the_results": {"notes": ["Without the coupling, neither edge is a threefold level that lies clear of the other bands, so no split-off energy is given."]}, "run_times": {"this_property": ["r²SCAN single point, 2 runs (8 atoms): 8 s (48 k-points) and 14 s (160 k-points) on 4 vCPUs (Intel Xeon).", "r²SCAN single point with band energies, 2 runs (8 atoms, 48 k-points): 11 s (bands at 15 k-points) and 16 s (bands at 63 k-points) on 4 vCPUs (Intel Xeon).", "r²SCAN+SOC single point with band energies (8 atoms, 48 k-points, with a search for the band edges over many further k-points): 26 s on 16 vCPUs (Intel Xeon).", "Together these used 10 vCPU-minutes."]}}